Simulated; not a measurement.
{"formula": "LaIr3AuB", "space_group": "P6/mmm", "property": "orbital make-up of the electronic states", "method": {"name": "r²SCAN, with Löwdin's projections of the states", "program": "our DFT code", "known_error": "In our tests on 61 crystals, our DFT code and VASP agreed within 0.05 eV on a centre and 1 point on a share nine times in ten, but another choice of orbitals often changes a share by 10 to 60% of itself, and typically moves a centre by 0.1 eV, or by 0.3 for an early metal's d and 0.7 for a metal's p."}, "notes": ["Our DFT code projects the states on free atoms' orbitals, made orthogonal by Löwdin's method, and our own script averages over energy, so counts and shares are approximate.", "A shell's centre is the mean energy of the middle 80% of its filled states, over all its element's atoms, and its marks are the means around their 10% and 90% points. Its count includes its share of the bonds, so a formally empty shell has one too.", "Energies are from the Fermi level, and states are counted down to −12 eV, or −17 for La 5d and B 2p. A shell may have gaps between its marks, so its centre is a mean and needn't be a level. Weight in a distant band can pull a mark far out, and the centre too.", "Densities of states are of both spins, and are converged to about 5%, except beside narrow peaks and in dips. Those at the Fermi level are averaged over about 0.1 eV, so beside a steep edge they take in its tail.", "The rest of the states lies in shells that aren't named, such as most elements' outer s, or in no orbital, as between the atoms. Most metals' empty p shells aren't projected on, so their neighbours' counts and shares take in part of that weight.", "The d shell of La is wide enough to take in part of the neighbours' states, so its weight in the filled states and at the Fermi level can be too high.", "The f shell of La is empty in the free atom, so its count is mixed in from other states, and its weight in the filled states and at the Fermi level depends much on the projection.", "These states are calculated without spin–orbit coupling, which would split Au 5d and Ir 5d."], "structure": {"cell": {"a": 5.516, "c": 7.511}, "sites": [["La", "1a", 0, 0, 0], ["La", "1b", 0, 0, 0.5], ["Ir", "6i", 0.5, 0, 0.3039], ["Au", "2c", "1/3", "2/3", 0], ["B", "2d", "1/3", "2/3", 0.5]], "relaxed_in": "r²SCAN", "starting_structure": "a calculated one, made by putting other elements into a structure from the Materials Project or the Crystallography Open Database and relaxing it with the learned potential PET-OMat"}, "values": {"filled_shells": {"La 5d": {"electrons_per_atom": 2.1, "centre_eV": -3.11, "lower_mark_eV": -6.7, "upper_mark_eV": -0.7}, "La 4f": {"electrons_per_atom": 0.2, "centre_eV": -1.99, "lower_mark_eV": -5.1, "upper_mark_eV": -0.3}, "Ir 5d": {"electrons_per_atom": 7.9, "centre_eV": -2.75, "lower_mark_eV": -5.8, "upper_mark_eV": -0.6}, "Au 5d": {"electrons_per_atom": 9.5, "centre_eV": -4.75, "lower_mark_eV": -6.0, "upper_mark_eV": -2.5}, "B 2p": {"electrons_per_atom": 2.5, "centre_eV": -4.86, "lower_mark_eV": -7.4, "upper_mark_eV": -1.4}}, "states_at_the_fermi_level_per_eV_per_atom": 0.63, "mean_states_per_eV_per_atom_in_ranges_from_the_fermi_level": {"−1.5 to 0 eV": 1.0, "−0.3 to 0 eV": 0.76, "0 to 0.3 eV": 0.42, "0 to 1.5 eV": 0.37}, "shares_at_the_fermi_level_percent": {"Ir 5d": 66, "La 5d": 9, "B 2p": 6, "Au 5d": 5, "La 4f": 2, "the rest": 12}, "states_at_the_fermi_level_per_eV_per_atom_of_its_element": {"La 5d": 0.33, "La 4f": 0.067, "Ir 5d": 0.83, "Au 5d": 0.2, "B 2p": 0.24}}, "ground_state": {"method": "r²SCAN", "program": "our DFT code", "energy_above_hull_meV_per_atom": 21, "magnetic_order": "none"}, "notes_on_the_results": {"notes": ["Within 1.5 eV of the Fermi level the density of states, per eV and atom and averaged over about 0.1 eV, is highest (1.20) at −0.35 eV. Within 1.5 eV of the Fermi level it is lowest (0.28) at +0.60 eV."]}, "run_times": {"this_property": ["Our DFT code, r²SCAN single point with density of states (12 atoms, 320 k-points, 1,764-point k-mesh for the density of states): 19 s on 16 vCPUs (AMD EPYC)."]}}